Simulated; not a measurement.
{"formula": "Hf2Si", "space_group": "P6_3/mmc", "property": "orbital make-up of the electronic states", "method": {"name": "r²SCAN, with Löwdin's projections of the states", "program": "our DFT code", "known_error": "In our tests on 61 crystals, our DFT code and VASP agreed within 0.05 eV on a centre and 1 point on a share nine times in ten, but another choice of orbitals often changes a share by 10 to 60% of itself, and typically moves a centre by 0.1 eV, or by 0.3 for an early metal's d and 0.7 for a metal's p."}, "notes": ["Our DFT code projects the states on free atoms' orbitals, made orthogonal by Löwdin's method, and our own script averages over energy, so counts and shares are approximate.", "A shell's centre is the mean energy of the middle 80% of its filled states, over all its element's atoms, and its marks are the means around their 10% and 90% points. Its count includes its share of the bonds, so a formally empty shell has one too.", "Energies are from the Fermi level, and states are counted down to −17 eV. A shell may have gaps between its marks, so its centre is a mean and needn't be a level. Weight in a distant band can pull a mark far out, and the centre too.", "Densities of states are of both spins, and are converged to about 5%, except beside narrow peaks and in dips. Those at the Fermi level are averaged over about 0.1 eV, so beside a steep edge they take in its tail.", "The rest of the states lies in shells that aren't named, such as most elements' outer s, or in no orbital, as between the atoms. Most metals' empty p shells aren't projected on, so their neighbours' counts and shares take in part of that weight.", "These states are calculated without spin–orbit coupling, which would split Hf 5d."], "caution": "The crystal's structure or ground state is in some doubt; see the notes after the results.", "values": {"filled_shells": {"Hf 5d": {"electrons_per_atom": 3.2, "centre_eV": -2.21, "lower_mark_eV": -6.1, "upper_mark_eV": -0.4}, "Si 3p": {"electrons_per_atom": 2.9, "centre_eV": -3.47, "lower_mark_eV": -5.4, "upper_mark_eV": -1.6}}, "states_at_the_fermi_level_per_eV_per_atom": 0.26, "mean_states_per_eV_per_atom_in_ranges_from_the_fermi_level": {"−1.5 to 0 eV": 0.75, "−0.3 to 0 eV": 0.56, "0 to 0.3 eV": 0.25, "0 to 1.5 eV": 0.59}, "shares_at_the_fermi_level_percent": {"Hf 5d": 80, "Si 3p": 8, "the rest": 12}, "states_at_the_fermi_level_per_eV_per_atom_of_its_element": {"Hf 5d": 0.31, "Si 3p": 0.065}}, "structure": {"cell": {"a": 4.721, "c": 5.658}, "sites": [["Hf", "2a", 0, 0, 0], ["Hf", "2c", "1/3", "2/3", 0.25], ["Si", "2d", "1/3", "2/3", 0.75]], "relaxed_in": "r²SCAN", "starting_structure": "a guess, made by putting other elements into a known structure and scaling its cell"}, "ground_state": {"method": "r²SCAN", "program": "our DFT code", "energy_above_hull_meV_per_atom": 299, "magnetic_order": "none"}, "notes_on_the_results": {"notes": ["Within 1.5 eV of the Fermi level the density of states, per eV and atom and averaged over about 0.1 eV, is highest (1.12) at −0.95 eV. It stays above half of that from −1.48 to −0.12 eV. Within 1.5 eV of the Fermi level it is lowest (0.19) at +0.05 eV.", "The remaining notes are on the crystal's structure and ground state.", "The crystal lies 299 meV per atom above another structure of this formula, one from the Materials Project in space group I4/mcm."]}, "run_times": {"this_property": ["Our DFT code, r²SCAN single point with density of states (6 atoms, 567 k-points, 3,072-point k-mesh for the density of states): 36 s on 4 vCPUs (AMD EPYC)."]}}